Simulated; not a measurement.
{"formula": "Ag2CO3", "space_group": "P2_1/m", "property": "surface energy and band edges", "of": {"face": "(1 1 -1)", "termination": "Ag, with 2 O at 0.40 Å beneath it as cut"}, "method": {"name": "r²SCAN on a slab, with HSE06 for the band edges that are marked so", "program": "dft", "known_error": "In our tests on ten faces, ionisation energies were on average 0.4 eV off in HSE06 and 0.8 in r²SCAN, and up to 1.1 and 1.7 too low (MgO), and seven faces' affinities 0.3 and 0.4 eV off on average, and up to 0.9 and 1.2; the surface energy is untested."}, "notes": ["The cut breaks 10.5 Ag–Ag (2.77 to 3.18 Å) and 3.5 Ag–O (2.23 Å) bonds per nm², besides 7.0 Ag–O (2.70 Å) contacts, for the two new faces together.", "The slab is bare and stoichiometric. A learned potential (PET-OMat) chose its cut and starting positions, from which r²SCAN relaxed it, with its middle held. A reconstruction may have been missed.", "The remaining notes are on the crystal's structure and ground state.", "r²SCAN puts Cu's and Ag's filled d levels too high, so such a compound's gap is typically 0.8 to 1.5 eV too narrow, and can close."], "structure": {"cell": {"a": 3.181, "b": 9.642, "c": 4.904, "beta": 93.62}, "sites": [["Ag", "4f", 0.236, 0.0716, 0.2007], ["C", "2e", 0.797, 0.25, 0.7148], ["O", "2e", 0.9738, 0.25, 0.9603], ["O", "4f", 0.2906, 0.6348, 0.4068]], "relaxed_in": "r²SCAN", "starting_structure": "a measured one from the Crystallography Open Database", "slab": {"atoms": 72, "thickness_A": 15.8, "surface_cell": {"a": 5.67, "b": 10.15, "gamma": 99.1}}}, "values": {"surface_energy_J_per_m2": 0.33, "ionisation_energy_eV": 5.2, "electron_affinity_eV": 4.39, "ionisation_energy_hse06_eV": 5.93, "electron_affinity_hse06_eV": 4.05, "gap_at_face_eV": 0.81, "tensile_surface_stress_averaged_over_directions_N_per_m": 0.4, "outer_atoms_move_out_from_slab_middle_A": {"Ag": -0.35}}, "ground_state": {"method": "r²SCAN", "program": "dft", "energy_above_hull_meV_per_atom": 0, "magnetic_order": "none"}, "notes_on_the_results": {"notes": ["Another cut of this face gives 0.37 J/m²."]}, "run_times": {"this_property": ["The learned potential PET-OMat, screening and relaxations of candidate slabs, 3 runs (at most 128 atoms): from 2.6 min (1 face) to 8.5 min (13 faces) on 16 vCPUs, summing to 14 min.", "r²SCAN relaxation in a fixed cell, 8 runs (cell with vacuum): from 1.9 min (72 atoms, 12 k-points, 4 steps) to 8.9 min (72 atoms, 12 k-points, 10 steps) on 16 vCPUs, summing to 33 min.", "r²SCAN single point, 11 runs (cell with vacuum): from 11 s (48 atoms, 6 k-points) to 39 s (72 atoms, 15 k-points) on 16 vCPUs, summing to 5.1 min.", "r²SCAN single point, 4 runs: from 8 s (12 atoms, 195 k-points) to 25 s (48 atoms, 6 k-points, cell with vacuum) on 4 vCPUs (AMD EPYC), summing to 54 s.", "r²SCAN single point with band energies, 4 runs (72 atoms, cell with vacuum): from 73 s (15 k-points, bands at 18 k-points) to 2.3 min (15 k-points, bands at 22 k-points) on 16 vCPUs (AMD EPYC), summing to 6.7 min.", "r²SCAN single point with band energies, 2 runs (12 atoms, bands at 1 k-point): 6 s (135 k-points) and 7 s (108 k-points) on 4 vCPUs (AMD EPYC).", "HSE06 single point with band energies (12 atoms, 108 k-points, bands at 5 k-points): 87 s on 16 vCPUs (AMD EPYC).", "HSE06 single point, 4 runs (48 atoms, cell with vacuum): from 7.5 min (6 k-points) to 9.2 min (8 k-points) on 16 vCPUs (AMD EPYC), summing to 34 min.", "Together these used 25 vCPU-hours.", "These runs were for 4 cuts of its faces together."]}}